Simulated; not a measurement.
{"formula": "Ca3Au2Bi2", "space_group": "Cmmm", "property": "surface energy and work function", "of": {"face": "(1 1 1)", "termination": "Au, with Ca at 0.12 Å beneath it as cut"}, "method": {"name": "r²SCAN+rVV10 on a slab", "program": "dft", "known_error": "In our r²SCAN tests, work functions were 0.2 eV too low on average and up to 0.7 (37 faces of 16 crystals), and five elements' mean surface energies within 21% of measurement; compounds' are untested."}, "notes": ["The surface stress is rough: in our test on one face of a metal, it went from 0.8 to 1.9 N/m with the mesh and the thickness.", "The cut breaks 12.2 Ca–Bi (3.45 to 3.49 Å), 9.1 Ca–Au (3.05 to 3.19 Å), 4.6 Ca–Ca (3.65 Å) and 1.5 Au–Au (2.76 Å) bonds per nm², for the two new faces together.", "The slab is bare and stoichiometric. A learned potential (PET-OMat) chose its cut and starting positions, from which r²SCAN+rVV10 relaxed it. A reconstruction may have been missed, and no other thickness was tried.", "The values leave out spin–orbit coupling."], "values": {"surface_energy_J_per_m2": 0.75, "work_function_eV": 3.64, "tensile_surface_stress_averaged_over_directions_N_per_m": 0.9, "outer_atoms_move_out_from_slab_middle_A": {"Au": -0.24}}, "structure": {"cell": {"a": 4.47, "b": 22.611, "c": 3.651}, "sites": [["Ca", "2a", 0, 0, 0], ["Ca", "4i", 0, 0.1702, 0], ["Au", "4j", 0, 0.2856, 0.5], ["Bi", "4j", 0, 0.4166, 0.5]], "relaxed_in": "r²SCAN+rVV10", "starting_structure": "a calculated one from the Alexandria database", "slab": {"atoms": 28, "thickness_A": 11.2, "surface_cell": {"a": 5.77, "b": 11.52, "gamma": 98.6}}}, "ground_state": {"method": "r²SCAN+rVV10", "program": "dft", "energy_above_hull_meV_per_atom": 31, "magnetic_order": "none"}, "run_times": {"this_property": ["The learned potential PET-OMat, first guess at the structure, which DFT may not use (7 atoms): 6 s on 4 vCPUs (AMD EPYC).", "The learned potential PET-OMat, screening and relaxations of candidate slabs, 3 runs (at most 112 atoms): from 27 s (1 face) to 3.1 min (13 faces) on 16 vCPUs, summing to 4.3 min.", "r²SCAN+rVV10 relaxation in a fixed cell, 5 runs (cell with vacuum): from 10 s (7 atoms, 90 k-points, 4 steps) to 89 s (28 atoms, 28 k-points, 6 steps) on 16 vCPUs (Intel Xeon), summing to 4.1 min.", "r²SCAN+rVV10 single point, 9 runs: from 20 s (7 atoms, 1,305 k-points) to 1.7 min (14 atoms, 630 k-points) on 16 vCPUs (Intel Xeon), summing to 7.7 min.", "r²SCAN+rVV10 single point (7 atoms, 195 k-points, cell with vacuum): 55 s on 4 vCPUs (Intel Xeon).", "Together these used 4.4 vCPU-hours.", "These runs were for 5 cuts of its faces together."]}}